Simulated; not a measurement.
{"formula": "CaPd", "space_group": "Pm-3m", "property": "Raman spectrum", "method": {"name": "harmonic modes at Γ, from force constants by perturbation theory in r²SCAN", "program": "The DFT code, with our own scripts for the modes and their symmetries", "known_error": "In our tests on 8 metals, half of 23 measured Raman lines were met within 2.1%, but three were 13 to 15% off."}, "notes": ["The k-points can move a metal's low modes far: in our tests a denser mesh raised one by half in one metal, and made a large imaginary one real in another.", "The remaining notes are on the crystal's structure and ground state.", "A real form can lie above another if it is made at high pressure or temperature. DFT can also misrank two forms, as r²SCAN puts rutile above anatase, and hcp Co above bcc."], "values": {"lines_allowed_by_symmetry": 0, "strongest_line_cm-1": null, "strongest_line_percent_of_area": null, "strongest_line_efficiency_1e-9_per_cm_per_sr": 0, "total_efficiency_1e-9_per_cm_per_sr": 0, "lines": [], "optical_modes_by_where_symmetry_allows_them": {"infrared": "T1u"}}, "structure": {"cell": {"a": 3.504}, "sites": [["Ca", "1a", 0, 0, 0], ["Pd", "1b", 0.5, 0.5, 0.5]], "relaxed_in": "r²SCAN", "starting_structure": "a calculated one from the Materials Project"}, "ground_state": {"method": "r²SCAN", "program": "dft", "energy_above_hull_meV_per_atom": 11, "magnetic_order": "none"}, "notes_on_the_results": {"notes": ["There is no first-order Raman line. Weaker scattering by pairs of phonons isn't calculated.", "A separate calculation of its harmonic spectrum, by frozen waves, found no imaginary mode at its own wavevectors.", "The remaining notes are on the crystal's structure and ground state.", "The crystal lies 11 meV per atom above another structure of this formula, one built by analogy with a form of EuPd, in space group Cmcm."]}, "run_times": {"this_property": ["r²SCAN DFPT Γ-point phonons with their ground state (2 atoms, 4,394 k-points): 26 s on 16 vCPUs (AMD EPYC)."]}}